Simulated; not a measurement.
{"material": "amorphous C₈₃Si₁₀N₇ at 3.096 g/cm³", "nominal_atomic_percent": {"C": 83.0, "N": 7.0, "Si": 10.0}, "how_its_cells_were_made": "Learned potentials (NEPs) cooled 6 melts of about 100 atoms (starting temperature 4800 to 5400 K) at 12 to 720 K/ps, at the stated density. Of several coolings of each, the amorphous one of lowest energy was annealed by the learned potential PET-MAD. The amorphous ones were 6 from NEP89. VASP, in r²SCAN+rVV10 without spin, then relaxed each glass's atoms at 0 K. Springs hindered gas molecules from forming while it was hot. The density is an input. So fast a quench leaves far more dangling bonds than a real film has, and the composition may really crystallise or unmix.", "cell": "Number 3 of 6. One cell's values scatter about the glass's.", "atoms_in_the_cell": {"C": 81, "N": 6, "Si": 10}, "structure": {"method": "A learned potential's quench, last relaxed in r²SCAN+rVV10 by our DFT code.", "cubic_cell_side_angstrom": 8.953, "positions_angstrom": {"C": [[4.2, 4.22, 6.98], [5.93, 4.6, 0.15], [4.0, 2.2, 5.15], [3.66, 5.19, 1.02], [8.67, 6.04, 7.95], [8.91, 6.38, 0.38], [2.25, 3.0, 6.76], [2.65, 6.31, 4.53], [1.14, 6.57, 2.49], [5.35, 5.17, 6.69], [1.05, 4.01, 0.99], [6.96, 2.62, 8.51], [3.39, 3.5, 5.87], [6.75, 3.87, 3.04], [5.19, 2.23, 1.17], [2.36, 3.19, 0.96], [2.99, 7.4, 0.96], [4.59, 3.26, 2.01], [1.16, 5.68, 1.12], [0.71, 0.26, 3.29], [3.48, 3.89, 1.52], [7.28, 4.61, 0.8], [6.33, 6.99, 4.58], [0.47, 3.5, 8.66], [2.57, 0.83, 0.87], [2.47, 6.77, 3.17], [3.4, 8.02, 7.67], [1.65, 1.86, 5.94], [6.58, 1.69, 7.45], [1.24, 4.04, 7.34], [8.91, 4.24, 6.5], [6.55, 7.08, 3.18], [6.2, 7.75, 6.79], [3.11, 6.94, 6.84], [6.43, 5.16, 7.67], [3.0, 2.63, 8.17], [0.25, 1.72, 6.4], [1.94, 8.45, 5.35], [3.37, 7.44, 2.4], [7.7, 2.8, 4.96], [2.49, 1.27, 8.4], [0.64, 3.94, 3.33], [4.51, 8.41, 2.61], [8.88, 6.29, 3.41], [4.5, 0.39, 3.82], [2.85, 0.31, 7.37], [8.77, 4.88, 4.11], [7.36, 4.13, 4.31], [0.23, 6.91, 7.06], [5.86, 8.0, 5.43], [2.61, 7.22, 5.55], [5.25, 0.28, 4.99], [2.52, 6.0, 0.52], [4.87, 1.4, 5.81], [7.73, 6.6, 2.56], [7.62, 3.71, 1.92], [0.11, 6.52, 5.72], [4.89, 5.55, 0.54], [5.8, 6.51, 7.49], [6.41, 7.28, 0.89], [4.11, 7.88, 0.0], [7.98, 3.86, 8.58], [5.25, 6.87, 8.89], [5.54, 3.16, 8.89], [0.86, 8.18, 2.06], [1.87, 8.44, 0.97], [7.91, 4.85, 7.52], [0.62, 8.59, 4.66], [0.15, 5.18, 5.45], [0.12, 3.65, 2.11], [8.31, 0.92, 3.26], [5.73, 7.6, 2.25], [8.94, 7.25, 4.58], [7.92, 1.44, 4.48], [5.31, 1.9, 7.04], [7.56, 6.12, 1.16], [2.24, 0.56, 6.16], [5.38, 3.93, 2.95], [4.52, 2.97, 7.81], [8.58, 0.63, 5.55], [8.47, 2.93, 6.04]], "N": [[8.51, 0.19, 8.56], [2.01, 1.93, 1.59], [4.75, 4.66, 3.92], [1.94, 3.63, 3.59], [7.63, 0.79, 2.1], [3.7, 1.55, 3.92]], "Si": [[8.06, 8.27, 1.27], [5.99, 5.25, 4.99], [4.36, 0.53, 1.05], [1.98, 1.84, 3.4], [3.09, 4.58, 4.44], [7.44, 0.12, 7.07], [2.73, 5.34, 7.66], [0.58, 1.65, 8.26], [0.83, 7.91, 8.44], [6.96, 2.08, 1.32]]}}, "density": {"method": "It's an input.", "g_per_cm3": 3.1}, "pressure": {"method": "The static pressure at that density, in r²SCAN+rVV10 by our DFT code.", "known_error": "It was within 1.5 GPa of VASP's in 19 films. It depends on the quench, and isn't a prediction of a deposited film's stress.", "caution": "Some of these results are doubtful; see the notes after them.", "gpa": 14.3, "notes_on_the_results": {"caution": ["At this density the quenched network is strongly compressed, so the values below aren't those of a film that is free of stress."]}}, "thermal_conductivity": {"method": "Calculated by the harmonic theory of Allen and Feldman, in r²SCAN+rVV10 without spin, by our plane-wave PAW DFT code. That relaxed the cell's atoms again at its volume, to 0.003 eV/Å, and found its force constants by perturbation theory, at 500 eV and the k-point (¼, ¼, ¼). They were interpolated to 4×4×4 wavevectors. The long-ranged forces of the Born charges are left out in this cell, where the filled and empty levels at that k-point, which may be a defect's, lie within 0.5 eV, and the levels there are smeared by 0.05 eV. A mode's diffusivity sums its couplings to the others by the heat flux, and we gave that sum's delta function a Gaussian's standard deviation of 2.8 meV, which is four spacings of the lower half of the modes. The modes have Bose–Einstein statistics, and the structure is frozen at every temperature. Anharmonicity, the long free paths of sound waves, any electrons' heat and a film's interfaces are left out.", "known_error": "It failed its check, and can read far too low. For 17 films of silicon nitride, silicon and carbon at room temperature, it gave a median 0.7 of the measured value, and 0.4 to 1.0 for eight in ten. It told them apart no better than one constant does. Hydrogenated silicon came out at a third of the measured value, and a bulk diamond-like carbon at under a tenth. Three carbon films read 0.8 to 1.5 at room temperature, and 0.4 to 0.9 at 100 K.", "cautions": ["Some of these results are doubtful; see the notes after them."], "at_300_k_w_per_m_k": 1.62, "along_x_y_and_z_at_300_k_w_per_m_k": [1.45, 1.65, 1.75], "by_temperature_w_per_m_k": {"100 K": 0.411, "150 K": 0.758, "200 K": 1.09, "250 K": 1.38, "300 K": 1.62, "400 K": 1.97, "500 K": 2.19, "600 K": 2.34}, "notes_on_the_results": {"cautions": ["In this cell, halving or doubling the Gaussian changes the value at 100 K by 29%."]}}, "run_times": ["r²SCAN+rVV10 relaxation, perturbation theory and Allen–Feldman sums in our DFT code (97 atoms): 304 s on 16 vCPUs (AMD EPYC)."]}